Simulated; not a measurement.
{"formula": "LuNi7O12", "space_group": "Im-3", "property": "electric field gradients and quadrupole couplings", "method": {"name": "r²SCAN+U (U = 2.4 eV on Ni)", "program": "our DFT code", "known_error": "In our tests on 74 crystals, none a known magnet or with a U, 83 quadrupole couplings lay typically 10% from the measured ones, but small ones can be far off, and in four salts with nearly degenerate d orbitals Fe's Mössbauer splittings were mostly 1.6 to 3 times too large."}, "notes": ["The gradients are for atoms at rest. Vzz is the tensor's principal value of largest size. A coupling is the size of eQVzz/h, for the isotope's tabulated quadrupole moment Q (Stone, IAEA, INDC(NDS)-0833, 2021). A site's number counts its element's sites in the structure's order.", "Spin–orbit coupling is left out, which can move the gradients at and beside Lu. In our tests it moved some heavy elements' by next to nothing, and Bi's in Bi₂Se₃ by over half.", "The gradients are those of the magnetic state, whose order, uneven filling of the orbitals or slight distortion can give a site a gradient or an asymmetry that the structure's symmetry forbids. Where it makes a site's atoms differ, the largest is given. An NQR line leaves out the hyperfine field of that order, which would split it.", "The remaining notes are on the crystal's structure and ground state.", "r²SCAN+U can choose the wrong magnetic order, or give one to a crystal that really has none."], "caution": "Some of these results are doubtful; see the notes after them.", "values": {"sites": {"Lu": {"Vzz_1e21_V_per_m2": 0.0}, "Ni1": {"Vzz_1e21_V_per_m2": 15.3, "asymmetry": 0.14, "isotope": "61Ni", "quadrupole_coupling_size_MHz": 60.0, "highest_NQR_line_MHz": 30.1}, "Ni2": {"Vzz_1e21_V_per_m2": -1.25, "asymmetry": 0.0, "isotope": "61Ni", "quadrupole_coupling_size_MHz": 4.91, "highest_NQR_line_MHz": 2.45}, "O": {"Vzz_1e21_V_per_m2": -11.5, "asymmetry": 0.31, "Vzz_axis": "along ⟨110⟩", "isotope": "17O", "quadrupole_coupling_size_MHz": 7.11, "highest_NQR_line_MHz": 2.09}}}, "structure": {"cell": {"a": 7.174}, "sites": [["Lu", "2a", 0, 0, 0], ["Ni", "6b", 0, 0.5, 0.5], ["Ni", "8c", 0.25, 0.25, 0.25], ["O", "24g", 0, 0.1735, 0.3056]], "relaxed_in": "r²SCAN+U (U = 2.4 eV on Ni)", "starting_structure": "a calculated one from the Open Quantum Materials Database"}, "ground_state": {"method": "r²SCAN+U", "program": "our DFT code", "energy_above_hull_meV_per_atom": 90, "magnetic_order": "ferromagnetic"}, "notes_on_the_results": {"notes": ["By Löwdin's projections, O's p orbital along the axis of Vzz holds 1.85 electrons, and the two across it 1.59 each on average. These counts move charge from anions to cations, so they compare only between sites with like neighbours, and to about 0.03 electron. In our tests such counts followed large changes of a gradient, but not always those of about 10%.", "The gradient at Ni1 and Ni2 is less sure than the known error says. In our repeats of gradients over 0.3 × 10²¹ V/m² that passed our other checks, our DFT code's and VASP's sizes differed by over a quarter at 17 of 48 sites of Ni and 12 of 44 of Ir, against 4% of all others.", "At Ni1 and Ni2, a coarser mesh of k-points may change the gradient by up to a quarter, or by 0.04 × 10²¹ V/m² where it is small.", "The remaining notes are on the crystal's structure and ground state.", "The Ni ions lie on a symmetry axis and, by a rough count from the net moment, may have their d level partly filled, and no run started from a Jahn–Teller distortion that alternates from ion to ion. So r²SCAN+U could have missed a gap that needs such a distortion, or an order of the orbitals or charges.", "The electrons with a U may settle in several states, and this is the lowest that a search found in this cell.", "The crystal comes out as a metal with its U, which suits insulators: a U favours moments, and an order of charges or orbitals that would open a gap can be missed."]}, "run_times": {"this_property": ["Our DFT code, r²SCAN+U single point with electric field gradients, 2 runs (20 atoms, spin-polarised): 28 s (8×8×8 k-mesh) and 51 s (10×10×10 k-mesh) on 16 vCPUs (AMD EPYC).", "Our DFT code, r²SCAN+U single point (20 atoms, 8×8×8 k-mesh, spin-polarised): 27 s on 16 vCPUs (AMD EPYC).", "Together these used 28 vCPU-minutes."]}}